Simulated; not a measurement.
{"formula": "K2PbUO6", "space_group": "Fm-3m", "property": "relaxed structure and formation energy", "method": {"name": "r²SCAN", "program": "dft", "known_error": "On compounds of Pa to Cm in our tests, with or without rVV10, it missed over 50 measured formation enthalpies by 0.07 to 0.08 eV per atom and 147 volumes by 2.2% on average. Its competing phases and elements may have used any of our builds. Put on one zero, their energies agreed within 0.13 meV per atom in nine of ten, but about one magnetic run in fifty ended in another state."}, "notes": ["A learned potential took the relaxation's first steps, and DFT finished it. No distortion of lower symmetry was looked for, except any that an order of spins or orbitals brings, so the crystal may be unstable against one.", "The values with spin–orbit coupling rest on a further run, with no atom moved. All the others leave it out. With Pa to Cm we haven't tested the coupling's effect on the formation energy against measurement, and it can differ much between functionals and between programs.", "The hull is built from a list of measured and predicted phases of these elements, in the same method. Most of those were relaxed by a learned potential and then loosely by DFT, which in a few left the potential's cell as it was.", "In our tests the cohesive energies of Th to Cm missed by up to 1 eV per atom.", "Without spin–orbit coupling, which lowers free atoms of Tl, Pb, Bi and Po, the cohesive energy is too high.", "The formation energy is relative to bcc K, fcc Pb, α-U and O₂ molecules.", "Our list of phases has no other structure of this formula, so none was compared.", "Uranium has no stable isotope, so this crystal is radioactive.", "Where empty 5f levels set the gap, that in r²SCAN can be far narrower than a hybrid functional's, and we haven't tested it against measurement.", "With spin–orbit coupling a gap in r²SCAN is usually too narrow, so it needn't be nearer the real one than the gap without."], "values": {"formation_energy_eV_per_atom": -2.298, "energy_above_hull_meV_per_atom": 0, "cohesive_energy_eV_per_atom": 5.0, "band_gap_eV": 2.23, "gap_is_direct": true, "least_direct_gap_eV": 2.23, "density_g_per_cm3": 6.74, "volume_Å3_per_atom": 15.25, "magnetic_order": "none", "formation_energy_with_spin_orbit_eV_per_atom": -2.298, "band_gap_with_spin_orbit_eV": 1.84, "least_direct_gap_with_spin_orbit_eV": 1.85, "dimensions_of_bonding": 3, "is_polar": false, "nearest_neighbours_Å": {"U–O": 2.07, "Pb–O": 2.17, "K–O": 3.0}, "neighbours": {"K": "12 O at 3.00 Å [KO₁₂ cuboctahedron]", "Pb": "6 O at 2.17 Å [PbO₆ octahedron]", "U": "6 O at 2.07 Å [UO₆ octahedron]", "O": "1 U at 2.07 Å, 1 Pb at 2.17 Å and 4 K at 3.00 Å"}, "shortest_distances_of_other_pairs_Å": {"K–Pb": 3.67, "K–U": 3.67}, "lowest_mixture_of_other_formulas": [{"formula": "K2Pb3O7", "space_group": "Pnma", "share_of_atoms": 0.4, "formation_energy_eV_per_atom": -1.245, "structure_is_by_analogy": true}, {"formula": "K2U2O7", "space_group": "P2_1", "share_of_atoms": 0.367, "formation_energy_eV_per_atom": -3.075, "structure_is_from": "the Materials Project"}, {"formula": "K2UO4", "space_group": "I4/mmm", "share_of_atoms": 0.233, "formation_energy_eV_per_atom": -2.853, "structure_is_from": "the Materials Project"}], "energy_above_that_mixture_meV_per_atom": -7}, "structure": {"cell": {"a": 8.482}, "sites": [["K", "8c", 0.25, 0.25, 0.25], ["Pb", "4a", 0, 0, 0], ["U", "4b", 0.5, 0.5, 0.5], ["O", "24e", 0.2561, 0, 0]], "relaxed_in": "r²SCAN", "before_relaxation": {"source": "a calculated one from the Alexandria database", "space_group": "Fm-3m", "cell": {"a": 8.584}, "sites": [["K", "8c", 0.25, 0.25, 0.25], ["Pb", "4a", 0, 0, 0], ["U", "4b", 0.5, 0.5, 0.5], ["O", "24e", 0.2577, 0, 0]]}}, "notes_on_the_results": {"notes": ["Through its 6 O, Pb shares corners with 6 U. Through its 6 O, U shares corners with 6 Pb. That count leaves out K.", "No moments survive from a start with parallel spins.", "The band gap is direct, at L."]}, "run_times": {"relaxation_and_ground_state": ["The learned potential PET-OMat, first guess at the structure, which DFT may not use (10 atoms): 8 s on 4 vCPUs (Intel Xeon).", "r²SCAN single point, 3 runs (10 atoms): from 5 s (4×4×4 k-mesh) to 8 s (4×4×4 k-mesh, spin-polarised) on 4 vCPUs (AMD EPYC), summing to 20 s.", "r²SCAN relaxation (10 atoms, 4×4×4 k-mesh, 4 steps): 12 s on 4 vCPUs (AMD EPYC).", "r²SCAN single point with band energies, 3 runs (10 atoms, 4×4×4 k-mesh): from 7 s (bands at 33 k-points) to 8 s (bands at 22 k-points) on 4 vCPUs (AMD EPYC), summing to 22 s.", "r²SCAN+SOC single point with band energies (10 atoms, 4×4×4 k-mesh, bands at 8 k-points): 11 s on 4 vCPUs (AMD EPYC).", "r²SCAN+SOC single point with band energies (10 atoms, 4×4×4 k-mesh, with a search for the band edges over many further k-points): 6 s on 16 vCPUs (AMD EPYC).", "Together these used 6.5 vCPU-minutes."]}}